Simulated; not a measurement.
{"formula": "Gd2S3", "space_group": "Pnma", "property": "lattice thermal conductivity", "of": {"temperature_K": 600}, "method": {"name": "the phonons' Boltzmann equation with three-phonon, four-phonon and isotope scattering but none by spins, and wave-like tunnelling between branches, on forces from r²SCAN", "program": "The DFT code, phono3py 4.13 and FourPhonon 1.3, with our own scripts for the force constants", "known_error": "In our test of r²SCAN near 300 K on 7 crystals with such strongly damped phonons, it was typically a factor of 1.4 from the measured value, and mostly too low. None of those was a metal or a magnet, or held hydrogen."}, "notes": ["The conductivity is a mean over directions, for the perfect lattice as it is at 0 K, whether or not that survives to this temperature.", "The force constants were fitted to the forces in 70 randomly displaced supercells, with Born charges found by perturbation theory with PBEsol, on the crystal as relaxed in that.", "The forces are those of the antiferromagnetic state that was calculated, at 0 K. Heat that the spins carry is left out, and so is their scattering of phonons. That scattering would lower the lattice's part, above all where the spins are disordered. In our test at 300 K, MnF₂, MnO and MnTe, and NiO and Fe₂O₃ with a U, came out at 0.7 to 1.4 times their measured conductivities, but Cr₂O₃ at 3.4 times.", "The strongest bonds set the cubic forces' share, which says little of a loosely held atom.", "The carriers' medians are weighted by the heat that each mode carries, and that of the free path needn't be the product of the other two. These medians follow whichever modes still carry the heat, so more scattering can raise them.", "Branches are counted from the lowest at each wavevector.", "The phonons' mesh has 315 wavevectors, and a listed mode's share of the heat is that of all its equivalent wavevectors together. The modes nearest Γ also stand for the longer waves that the mesh misses, so their shares, and those of the lowest frequencies, depend on the mesh.", "Tunnelling between branches is in the conductivity, and is left out of the shares of the heat and of the medians.", "An element's sites are numbered in the order in which the structure lists them.", "The heat capacity and the diffusivity too are the vibrations' alone.", "Wavevectors q are in the reciprocal axes of the conventional cell.", "The remaining notes are on the crystal's structure and ground state.", "r²SCAN can choose the wrong magnetic order, or give one to a crystal that really has none."], "caution": "Some of these results are doubtful; see the notes after them.", "values": {"conductivity_W_per_m_K": 1.3, "conductivity_by_axis_W_per_m_K": {"a": 1.1, "b": 1.9, "c": 0.97}, "isotopically_pure_conductivity_W_per_m_K": 1.3, "conductivity_in_100_nm_grains_W_per_m_K": 1.1, "conductivity_by_axis_within_one_100_nm_grain_W_per_m_K": {"a": 0.97, "b": 1.6, "c": 0.85}, "frequency_below_which_heat_is_carried_in_100_nm_grains_cm-1": {"50%": 57, "90%": 133}, "percent_of_heat_by_the_lowest_three_branches_in_100_nm_grains": 42, "lattice_thermal_diffusivity_mm2_per_s": 0.72, "isochoric_heat_capacity_MJ_per_m3_K": 1.83, "heat_carriers": {"median_free_path_nm": 11, "median_speed_km_per_s": 2.3, "median_lifetime_ps": 3.9, "percent_of_heat_capacity_that_carries_half_the_heat": 0.95}, "frequency_below_which_heat_is_carried_cm-1": {"50%": 49, "90%": 128}, "percent_of_heat_by_frequency_cm-1": {"0 to 20": 9, "20 to 40": 28, "40 to 60": 22, "60 to 80": 12, "80 to 100": 10, "100 to 120": 7, "120 to 140": 5, "140 to 160": 1, "160 to 180": 1, "180 to 200": 1, "over 200": 5}, "percent_of_heat_by_branch": {"1": 16, "2": 18, "3": 14, "4": 6, "5": 8, "6": 1, "7 to 60": 36}, "modes_that_carry_the_most_heat": [{"branch": 3, "at": "q = (0, 1/15, 0)", "equivalent_wavevectors": 2, "frequency_cm-1": 28, "speed_km_per_s": 4.9, "lifetime_ps": 23, "percent_of_heat": 4.7}, {"branch": 3, "at": "q = (1/7, 1/15, 0)", "equivalent_wavevectors": 4, "frequency_cm-1": 40, "speed_km_per_s": 4.5, "lifetime_ps": 7.3, "percent_of_heat": 2.5}, {"branch": 5, "at": "q = (1/7, 1/15, 1/3)", "equivalent_wavevectors": 8, "frequency_cm-1": 51, "speed_km_per_s": 4.0, "lifetime_ps": 4.6, "percent_of_heat": 2.5}, {"branch": 2, "at": "q = (1/7, 1/15, 1/3)", "equivalent_wavevectors": 8, "frequency_cm-1": 30, "speed_km_per_s": 2.6, "lifetime_ps": 11, "percent_of_heat": 2.4}, {"branch": 3, "at": "q = (1/7, 0, 0)", "equivalent_wavevectors": 2, "frequency_cm-1": 27, "speed_km_per_s": 4.0, "lifetime_ps": 14, "percent_of_heat": 2.3}, {"branch": 5, "at": "q = (1/7, 0, 1/3)", "equivalent_wavevectors": 4, "frequency_cm-1": 44, "speed_km_per_s": 4.1, "lifetime_ps": 7.1, "percent_of_heat": 2.3}, {"branch": 5, "at": "q = (0, 1/15, 1/3)", "equivalent_wavevectors": 4, "frequency_cm-1": 43, "speed_km_per_s": 3.6, "lifetime_ps": 7.0, "percent_of_heat": 1.8}, {"branch": 2, "at": "q = (0, 1/15, 0)", "equivalent_wavevectors": 2, "frequency_cm-1": 15, "speed_km_per_s": 2.7, "lifetime_ps": 28, "percent_of_heat": 1.7}], "heat_capacity_weighted_anharmonic_linewidth_percent_of_frequency": 4.7, "cubic_forces_at_classical_thermal_displacements_percent_of_harmonic": 22, "four_phonon_percent_of_heat_carrying_phonons_scattering": 11, "tunnelling_percent_of_conductivity": 20}, "structure": {"cell": {"a": 7.373, "b": 3.939, "c": 15.319}, "sites": [["Gd", "4c", 0.1412, 0.25, 0.2048], ["Gd", "4c", 0.2657, 0.25, 0.9572], ["S", "4c", 0.0107, 0.25, 0.3922], ["S", "4c", 0.1504, 0.25, 0.7813], ["S", "4c", 0.3754, 0.25, 0.5677]], "relaxed_in": "r²SCAN", "starting_structure": "a measured one from the Crystallography Open Database"}, "ground_state": {"method": "r²SCAN", "program": "dft", "energy_above_hull_meV_per_atom": 0, "magnetic_order": "antiferromagnetic"}, "notes_on_the_results": {"notes": ["The conductivity would be 10% higher without four-phonon scattering, and 1% lower in the relaxation-time approximation.", "Our own correction for the longest sound waves, which phono3py's mesh samples poorly, gives 11% of the conductivity.", "The grains' walls are taken to scatter every phonon. The conductivity in grains includes 0.27 W/(m K) of tunnelling, which was calculated again with the walls' scattering added to the modes' widths. The values by axis within one grain include tunnelling.", "Tunnelling isn't calculated again for the mean values without four-phonon scattering and with one isotope of each element, but is held at 0.27 W/(m K).", "By the fitted force constants, the lowest optical mode at Γ is 44 cm⁻¹, moving the atoms mostly along a, with 89% of its kinetic energy on Gd (81% on Gd1) and 11% on S; and the lowest mode of the waves that double the cell, at q = (0, 0, 1/2), is 27 cm⁻¹, moving the atoms mostly along b, with 78% of its kinetic energy on Gd (40% on Gd2 and 38% on Gd1) and 22% on S. Under 40 cm⁻¹ the fit can be off by tens of cm⁻¹, and can hide a weak instability. A mode can be low because its atoms are heavy, so these shares needn't show which atom is held most loosely.", "At 600 K its phonons are strongly damped. Heat then also shifts their frequencies, which is left out, and can change the value by a third or more.", "A separate calculation of its harmonic spectrum, by frozen waves, found no imaginary mode at its own wavevectors.", "The remaining notes are on the crystal's structure and ground state.", "At its size, the gap in r²SCAN is typically 20 to 40% too narrow, by our tests, and can be under half the real one."]}, "run_times": {"this_property": ["Drawing of randomly displaced supercells: 2 s on 4 vCPUs (AMD EPYC).", "r²SCAN single point, 74 runs (spin-polarised): from 22 s (60 atoms, 4 k-points) to 3.4 min (100 atoms, 12 k-points) on 16 vCPUs (AMD EPYC), summing to 81 min.", "PBEsol single point (20 atoms, 24 k-points, spin-polarised): 27 s on 4 vCPUs (AMD EPYC).", "PBEsol single point, 2 runs (20 atoms, 96 k-points, spin-polarised): 21 to 22 s each on 16 vCPUs (AMD EPYC).", "PBEsol relaxation (20 atoms, 40 k-points, spin-polarised, 6 steps): 31 s on 16 vCPUs (AMD EPYC).", "PBEsol single point with band energies, 2 runs (20 atoms, 96 k-points, spin-polarised): 23 s (bands at 8 k-points) and 47 s (bands at 84 k-points) on 16 vCPUs (AMD EPYC).", "PBEsol DFPT permittivity and Born charges with their ground state (20 atoms, 96 k-points, further k-points of its own for the field's response, spin-polarised): 3.7 min on 16 vCPUs (AMD EPYC).", "phono3py and FourPhonon, phonon Boltzmann transport with three-phonon scattering and randomly sampled four-phonon processes, after a fit of force constants to given forces (20 atoms, 315 three-phonon q-points): 3.7 min on 16 vCPUs (Intel Xeon).", "Together these used 24 vCPU-hours."]}}